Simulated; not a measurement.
{"material": "amorphous Ta₈₁Hf₁₃Ge₆ oxide", "family": "optical oxide films and glasses", "design": {"base": "Ta", "second": "Hf", "second_percent": 13, "third": "Ge", "third_percent": 6, "fourth": null, "fourth_percent": 0}, "nominal_atomic_percent": {"Ge": 1.76, "Hf": 3.82, "O": 70.63, "Ta": 23.79}, "method": "One cell of this glass, which learned potentials quenched from the melt and DFT then relaxed. One cell's values scatter about the glass's. Springs kept the hot anions from pairing. So fast a quench leaves more disorder than a real glass has, and the composition may really crystallise or unmix. VASP then calculated the cells in r²SCAN+rVV10 at one k-point, without spin. A cell counts as relaxed if no force is over 0.15 eV/Å. A learned potential proposes how the ions follow a strain or a field, and directions in which it slides are pinned. That can leave one cell's modulus a fifth too high. The moduli are Voigt's averages, an upper bound. Neighbours are counted within 1.32 times the cation's usual distance to its three nearest anions, and their means are over the cations. The mean bond length averages each kind of bond's median. The formation energy is from the elements' crystals and molecules, whose runs had their own cutoff and k-meshes, with no correction. The electrons' responses are plain r²SCAN's. The spectrum is of independent electrons on a finer mesh, with the empty bands raised by HSE06's shift. Tauc's line is fitted where α is 30,000 to 200,000 per cm, and no gap is given where it ends well below the cells' lowest transitions. The index is at 633 nm, from ε∞ in a finite field, with that spectrum's dispersion.", "check_against_measurements": {"summary": "Against measurements on dense films and bulk glasses of oxides and oxynitrides, this method's mean error, and its root-mean-square error in a change, were: density 1% low and 5% (45 cases); Young's modulus 18% low and 21% (29 cases); index 1% high and 3% (34 cases); dielectric constant κ 3% low and 37% (76 cases); Tauc gap 13% low and 23% (31 cases, and 1 with no value). Over amorphous materials of all sorts, they were 1% high and 2% for 50 bond lengths, and 1% high and 13% for 53 coordination numbers. No formation energy or thermal conductivity was compared.", "properties": {"density": {"bar": "met", "least_change_taken_as_resolved": "12%"}, "Young's modulus": {"bar": "missed, with an error in a change of 21% (23% among films), against a bar of 11% and 64% for predicting no change", "least_change_taken_as_resolved": "26%"}, "refractive index": {"bar": "missed, with an error in a change of 4.1% among films, against a bar of 3.5% and 19% for predicting no change", "least_change_taken_as_resolved": "7%"}, "dielectric constant κ": {"bar": "missed, with an error in a change of 37% (45% among films), against a bar of 15% and 90% for predicting no change", "least_change_taken_as_resolved": "57%"}, "Tauc gap": {"bar": "missed, with an error in a change of 23%, against a bar of 9% and 39% for predicting no change", "least_change_taken_as_resolved": "26%"}, "mean bond length": {"bar": "missed, with an error in a change of 2.7% among films, against a bar of 2% and 22% for predicting no change", "least_change_taken_as_resolved": "4%"}, "mean coordination number": {"bar": "missed, with an error in a change of 13% (15% among films), against a bar of 10% and 69% for predicting no change", "least_change_taken_as_resolved": "17%"}}}, "atoms_in_the_cell": {"Ge": 2, "Hf": 4, "O": 72, "Ta": 24}, "density_g_per_cm3": 7.636, "youngs_modulus_gpa": 93.905, "mean_coordination": 5.767, "mean_bond_length_angstrom": 1.984, "formation_energy_ev_per_atom": -3.037, "static_dielectric_constant": 16.721, "refractive_index": 2.092, "tauc_gap_ev": 4.775, "bulk_modulus_gpa": 89.07, "shear_modulus_gpa": 35.455, "electronic_dielectric_constant": 4.207, "hse06_gap_between_levels_at_gamma_ev": 4.692, "failures": [], "structure_from_the_learned_potential": {"cubic_cell_side_angstrom": 11.223, "positions_angstrom": {"Ge": [[11.16, 5.05, 3.988], [4.267, 10.215, 0.969]], "Hf": [[1.702, 5.982, 9.249], [4.526, 2.161, 5.402], [6.171, 2.005, 11.077], [10.141, 6.446, 7.089]], "O": [[5.139, 0.525, 4.265], [0.673, 0.688, 2.794], [1.45, 4.31, 10.25], [10.38, 8.395, 6.446], [3.03, 4.702, 8.094], [5.024, 0.871, 6.896], [7.217, 0.148, 2.367], [10.073, 5.841, 5.082], [0.3, 9.066, 0.071], [7.069, 0.383, 8.287], [5.568, 8.524, 8.56], [3.497, 6.68, 9.833], [10.818, 3.48, 3.251], [2.156, 2.92, 1.557], [8.812, 9.495, 10.457], [2.575, 10.556, 1.153], [5.139, 2.291, 9.353], [6.286, 6.802, 3.1], [4.961, 3.172, 0.962], [6.771, 10.201, 5.821], [7.709, 0.375, 10.632], [2.731, 7.418, 1.464], [0.93, 11.182, 7.543], [4.338, 10.82, 8.881], [7.878, 2.346, 0.928], [8.021, 4.438, 4.446], [0.363, 1.573, 5.379], [1.232, 4.278, 4.964], [0.665, 5.389, 7.374], [5.28, 3.153, 3.729], [8.138, 5.087, 1.262], [6.024, 3.4, 6.528], [9.534, 11.003, 6.811], [9.881, 10.689, 1.491], [7.031, 6.704, 10.363], [7.55, 1.755, 4.951], [0.586, 0.809, 0.03], [8.383, 4.988, 7.225], [0.671, 2.827, 7.759], [7.345, 8.874, 1.293], [3.618, 7.654, 4.268], [4.501, 9.071, 10.882], [3.743, 6.772, 6.788], [6.05, 5.97, 5.514], [4.419, 9.676, 6.295], [2.457, 1.819, 9.797], [7.271, 3.747, 10.127], [5.901, 5.504, 8.389], [8.164, 7.544, 5.753], [3.701, 4.174, 5.727], [5.162, 0.408, 0.58], [3.839, 5.328, 2.617], [9.364, 2.56, 6.66], [0.655, 8.993, 2.504], [9.048, 6.98, 8.758], [8.666, 6.987, 2.922], [9.43, 4.749, 9.865], [10.446, 9.625, 8.82], [2.947, 2.16, 6.9], [2.884, 2.318, 3.933], [2.372, 8.649, 7.89], [4.698, 9.177, 2.325], [1.456, 9.126, 5.632], [8.611, 10.141, 4.298], [0.445, 6.103, 2.689], [9.904, 1.109, 8.968], [7.832, 9.384, 7.84], [9.283, 7.302, 0.357], [10.677, 3.127, 0.413], [0.264, 7.456, 8.558], [0.521, 6.71, 10.894], [5.472, 6.934, 0.849]], "Ta": [[5.814, 10.282, 7.632], [8.167, 10.533, 0.947], [0.897, 7.486, 1.464], [4.901, 5.304, 6.771], [0.955, 2.201, 3.78], [0.693, 9.312, 7.452], [6.946, 0.165, 4.229], [7.849, 3.39, 5.98], [8.889, 3.735, 0.225], [0.673, 10.656, 1.292], [3.976, 3.496, 2.486], [8.699, 10.827, 8.973], [5.116, 7.525, 10.098], [10.245, 8.054, 10.114], [1.27, 2.659, 11.134], [3.172, 8.416, 6.008], [8.682, 9.454, 6.026], [10.809, 1.377, 7.289], [7.77, 5.389, 9.111], [1.948, 3.914, 6.791], [4.376, 7.283, 2.567], [3.813, 1.346, 8.539], [7.712, 6.338, 4.391], [7.539, 6.962, 1.259]]}}, "structure_relaxed_by_dft": {"cubic_cell_side_angstrom": 11.138, "positions_angstrom": {"Ge": [[11.021, 4.968, 3.925], [4.24, 10.117, 0.93]], "Hf": [[1.696, 5.94, 9.159], [4.521, 2.134, 5.357], [6.101, 2.003, 10.943], [10.056, 6.434, 7.012]], "O": [[5.016, 0.464, 4.205], [0.676, 0.628, 2.811], [1.467, 4.27, 10.174], [10.362, 8.343, 6.358], [3.036, 4.639, 8.029], [4.973, 0.821, 6.832], [7.11, 0.188, 2.339], [9.955, 5.762, 5.044], [0.321, 9.0, 0.041], [7.071, 0.436, 8.094], [5.575, 8.428, 8.464], [3.461, 6.608, 9.778], [10.658, 3.386, 3.229], [2.095, 2.895, 1.627], [8.757, 9.43, 10.394], [2.549, 10.459, 1.116], [5.091, 2.297, 9.219], [6.243, 6.76, 3.105], [4.904, 3.164, 0.921], [6.736, 10.05, 5.746], [7.562, 0.349, 10.467], [2.681, 7.368, 1.452], [1.014, 0.033, 7.601], [4.364, 10.713, 8.849], [7.835, 2.254, 0.885], [7.921, 4.359, 4.4], [0.431, 1.587, 5.374], [1.228, 4.246, 4.859], [0.678, 5.368, 7.267], [5.286, 3.132, 3.706], [8.061, 5.025, 1.32], [5.934, 3.406, 6.562], [9.573, 10.915, 6.71], [9.778, 10.641, 1.467], [7.049, 6.682, 10.334], [7.359, 1.707, 4.99], [0.539, 0.811, 0.022], [8.28, 4.951, 7.176], [0.68, 2.849, 7.761], [7.269, 8.827, 1.294], [3.565, 7.586, 4.226], [4.52, 8.966, 10.776], [3.641, 6.712, 6.736], [6.008, 5.961, 5.529], [4.43, 9.574, 6.231], [2.46, 1.781, 9.769], [7.209, 3.718, 10.043], [5.798, 5.574, 8.431], [8.168, 7.456, 5.784], [3.675, 4.161, 5.648], [5.116, 0.411, 0.549], [3.791, 5.285, 2.612], [9.32, 2.555, 6.566], [0.578, 8.911, 2.494], [8.97, 6.947, 8.681], [8.622, 6.965, 2.951], [9.372, 4.722, 9.804], [10.368, 9.581, 8.753], [2.928, 2.138, 6.828], [2.898, 2.282, 3.92], [2.366, 8.605, 7.845], [4.677, 9.11, 2.311], [1.472, 9.22, 5.588], [8.539, 10.037, 4.204], [0.404, 6.005, 2.633], [9.816, 1.162, 8.909], [7.818, 9.32, 7.769], [9.266, 7.243, 0.421], [10.604, 3.132, 0.45], [0.262, 7.418, 8.463], [0.513, 6.643, 10.768], [5.438, 6.827, 0.847]], "Ta": [[5.799, 10.186, 7.57], [8.062, 10.497, 0.92], [0.839, 7.41, 1.434], [4.834, 5.264, 6.769], [0.969, 2.179, 3.727], [0.706, 9.302, 7.402], [6.822, 0.123, 4.187], [7.759, 3.345, 5.959], [8.813, 3.706, 0.248], [0.649, 10.559, 1.278], [3.951, 3.459, 2.478], [8.644, 10.775, 8.893], [5.12, 7.399, 9.994], [10.161, 7.996, 10.034], [1.263, 2.638, 11.074], [3.14, 8.375, 5.935], [8.662, 9.386, 5.938], [10.769, 1.391, 7.242], [7.711, 5.367, 9.049], [1.935, 3.889, 6.7], [4.336, 7.218, 2.531], [3.76, 1.305, 8.462], [7.665, 6.269, 4.405], [7.489, 6.925, 1.296]]}}, "run_times": ["melt and quench on the learned potential PET-MAD-S 1.6 (with VASP's single points, to correct its pressure), 6 runs (99 to 102 atoms): 5,932 to 11,822 s each on 4 vCPUs (AMD EPYC).", "r²SCAN+rVV10 relaxation in VASP, 6 runs (99 to 102 atoms): 1,442 to 4,639 s each on 16 vCPUs (AMD EPYC, Intel Xeon).", "r²SCAN response to a field in VASP, 4 runs (99 to 102 atoms): 1,352 to 2,420 s each on 16 vCPUs (AMD EPYC, Intel Xeon).", "r²SCAN+rVV10 force constants in VASP, 4 runs (99 to 102 atoms): 958 to 1,081 s each on 16 vCPUs (AMD EPYC, Intel Xeon).", "r²SCAN+rVV10 elastic constants in VASP, 6 runs (99 to 102 atoms): 1,485 to 2,309 s each on 16 vCPUs (AMD EPYC, Intel Xeon).", "HSE06 levels in VASP, 4 runs (99 to 102 atoms): 262 to 393 s each on 16 vCPUs (AMD EPYC, Intel Xeon).", "r²SCAN optical spectrum in VASP, 4 runs (99 to 102 atoms): 606 to 2,046 s each on 16 vCPUs (AMD EPYC, Intel Xeon)."]}